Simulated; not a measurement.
{"formula": "La3P2", "space_group": "P-3m1", "property": "magnetic ground state among collinear orders", "method": {"name": "r²SCAN+rVV10", "program": "dft", "known_error": "On metals with no moment on V to Ni or in an f shell in our tests, it told rightly whether a magnet has a net moment or is an antiferromagnet in 4 of 7, gave moments to 7 of 18 that have no magnetic order, and made weak magnets' moments several times too large. Its competing phases and elements may have used any of our builds. Put on one zero, their energies agreed within 0.13 meV per atom in nine of ten, but about one magnetic run in fifty ended in another state."}, "notes": ["The moments are spins alone, and a site's is that within a sphere whose radius is about 0.4 of its atom's shortest bond.", "A label such as La2 counts that element's sites, in the structure's order.", "r²SCAN+rVV10 can give a metal moments that are too large, or that the real one lacks, and can choose the wrong order."], "caution": "Some of these results are doubtful; see the notes after them.", "structure": {"cell": {"a": 4.209, "c": 10.354}, "sites": [["La", "1a", 0, 0, 0], ["La", "2d", "1/3", "2/3", 0.3265], ["P", "2d", "1/3", "2/3", 0.8272]], "relaxed_in": "r²SCAN+rVV10", "starting_structure": "a calculated one from the Open Quantum Materials Database"}, "values": {"magnetic_order": "ferromagnetic", "kind_of_order_is_decided_in_this_method": true, "net_moment_μB_per_formula_unit": 0.55, "magnetisation_T": 0.041, "site_moments_μB": {"La2": [0.1, -0.02]}, "spin_polarisation_at_fermi_level_percent": -28, "list_of_orders": [{"order": "parallel spins", "energy_meV_per_magnetic_atom": -61}, {"order": "weak moments", "energy_meV_per_magnetic_atom": -30}, {"order": "no moments", "energy_meV_per_magnetic_atom": 0}]}, "ground_state": {"method": "r²SCAN+rVV10", "program": "dft", "energy_above_hull_meV_per_atom": 47}, "notes_on_the_results": {"notes": ["By their coarse meshes of k-points, the list's energies can be several meV off.", "The polarisation is averaged over about 0.1 eV, and is negative since it favours the minority spin.", "This is the lowest state found from eight collinear starts. The list's distances and energies, per magnetic atom, are from rougher runs with fewer k-points, on the structure relaxed from parallel spins. With the two compared states relaxed and with the full k-points, the best other state lies 25 meV per magnetic atom higher. Most of the moment lies outside the spheres of the atoms that count as magnetic, so these energies aren't couplings between those atoms' spins. The list leaves out further states, from −15.9 up. The atoms that count as magnetic here are 1/3 of the La."]}}